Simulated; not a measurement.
{"formula": "ZrHSeCl", "space_group": "R3m", "property": "orbital make-up of the electronic states", "method": {"name": "r²SCAN+rVV10, with Löwdin's projections of the states", "program": "our DFT code", "known_error": "In our tests on 61 crystals, our DFT code and VASP agreed within 0.05 eV on a centre and 1 point on a share nine times in ten, but another choice of orbitals often changes a share by 10 to 60% of itself, and typically moves a centre by 0.1 eV, or by 0.3 for an early metal's d and 0.7 for a metal's p."}, "notes": ["Our DFT code projects the states on free atoms' orbitals, made orthogonal by Löwdin's method, and our own script averages over energy, so counts and shares are approximate.", "A shell's centre is the mean energy of the middle 80% of its filled states, over all its element's atoms, and its marks are the means around their 10% and 90% points. Its count includes its share of the bonds, so a formally empty shell has one too.", "Energies are from the valence-band top, and states are counted down to −12 eV, or −17 for Zr 4d, Se 4p and Cl 3p. A shell may have gaps between its marks, so its centre is a mean and needn't be a level. Weight in a distant band can pull a mark far out, and the centre too.", "The shares of the highest filled and the lowest empty state are means over any states that are degenerate with them. Those within 0.3 eV can differ, since a flatter band nearby can outweigh that state.", "The rest of the states lies in shells that aren't named, such as most elements' outer s, or in no orbital, as between the atoms. Most metals' empty p shells aren't projected on, so their neighbours' counts and shares take in part of that weight.", "These states are calculated without spin–orbit coupling, which would split Se 4p.", "The remaining notes are on the crystal's structure and ground state.", "The gap in r²SCAN+rVV10 is typically 20 to 30% too narrow, by our tests."], "structure": {"cell": {"a": 3.546, "c": 19.862}, "sites": [["Zr", "3a", 0, 0, 0], ["H", "3a", 0, 0, 0.3357], ["Se", "3a", 0, 0, 0.5786], ["Cl", "3a", 0, 0, 0.7551]], "relaxed_in": "r²SCAN+rVV10", "starting_structure": "a calculated one from the Alexandria database"}, "values": {"filled_shells": {"Zr 4d": {"electrons_per_atom": 2.8, "centre_eV": -3.46, "lower_mark_eV": null, "upper_mark_eV": -1.0}, "H 1s": {"electrons_per_atom": 1.1, "centre_eV": -4.9, "lower_mark_eV": -6.4, "upper_mark_eV": -1.9}, "Se 4p": {"electrons_per_atom": 4.4, "centre_eV": -1.84, "lower_mark_eV": -4.0, "upper_mark_eV": -0.7}, "Cl 3p": {"electrons_per_atom": 5.3, "centre_eV": -4.5, "lower_mark_eV": -6.0, "upper_mark_eV": -3.0}}, "shares_within_0.3_eV_of_the_valence_band_top_percent": {"Se 4p": 73, "Zr 4d": 15, "H 1s": 8, "Cl 3p": 2, "the rest": 3}, "shares_within_0.3_eV_of_the_conduction_band_bottom_percent": {"Zr 4d": 73, "Se 4p": 10, "Cl 3p": 10, "H 1s": 1, "the rest": 5}, "shares_of_the_highest_filled_state_percent": {"Se 4p": 69, "Zr 4d": 16, "H 1s": 10, "Cl 3p": 3, "the rest": 3}, "shares_of_the_lowest_empty_state_percent": {"Zr 4d": 69, "Se 4p": 11, "Cl 3p": 10, "H 1s": 1, "the rest": 8}}, "ground_state": {"method": "r²SCAN+rVV10", "program": "our DFT code", "energy_above_hull_meV_per_atom": 0, "magnetic_order": "none"}, "notes_on_the_results": {"notes": ["Part of Zr 4d lies far down, among the s bands, which pull its lower mark down to −8.9 eV, so that isn't given as a value."]}, "run_times": {"this_property": ["Our DFT code, r²SCAN+rVV10 single point with density of states (4 atoms, 8×8×8 k-mesh, 18×18×18 k-mesh for the density of states): 13 s on 16 vCPUs (AMD EPYC)."]}}